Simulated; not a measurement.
{"formula": "NbAu2", "space_group": "P6/mmm", "property": "a structure, formation energy and energy above competing phases from up to four learned potentials", "method": {"name": "a look by learned potentials, starting from the crystal as relaxed in r²SCAN", "program": "UPET 0.3.1; MACE 0.3.16; ASE 3.30", "run_in": "the learned potential PET-MAD", "as_run": ["Learned potentials relaxed the crystal again, with its symmetry kept, so the structure and all values here come from their relaxations and not from DFT's. They give no moments and no gap. This is PET-MAD's structure."], "in_general": "Up to four learned potentials, and not DFT, relax the crystal, its elements and its likeliest competing phases: PET-MAD 1.6 and PET-OMATPES, which learned r²SCAN, and PET-OMat and MACE-MPA-0, which learned PBE. The first that suits it gives the values. None has dispersion or tells magnetic orders apart. For nine in ten dense, nonmagnetic crystals, volume was within 1% of r²SCAN's, and energy above competing phases within 25 meV per atom. ASE relaxes each structure, and our own scripts compare their energies. A gas is taken as a solid, with a fixed correction to r²SCAN's gas in the potentials that learned that functional."}, "notes": ["potential | learned from | space group | volume (Å³ per atom) | formation energy (eV per atom) | height above the lowest mixture (meV per atom) | height above the formula's lowest other listed structure (meV per atom)", "Fixed settings of the potentials' relaxations of a crystal and its competing phases, unless a run says otherwise: BFGS moves the atoms and the cell together, in steps of up to 0.15 Å, until the forces are under 0.003 eV/Å or ten energies in a row lie within 0.04 meV per atom. It stops after 300 steps, or fewer in a cell of over 20 atoms, and has then settled only if its energy moved by under 2 meV per atom in the last fifth of those steps."], "structure": {"cell": {"a": 4.662, "c": 2.743}, "sites": [["Nb", "1a", 0, 0, 0], ["Au", "2d", "1/3", "2/3", 0.5]], "relaxed_in": "r²SCAN", "starting_structure": "a measured one from the Crystallography Open Database"}, "values": {"volume_in_a_learned_potential_at_its_own_relaxed_structure_in_Å³_per_atom": 17.26, "formation_energy_in_a_learned_potential_at_its_own_relaxed_structures_in_eV_per_atom": -0.143, "energy_above_competing_phases_in_a_learned_potential_at_its_own_relaxed_structures_in_meV_per_atom": -11}, "notes_on_the_results": {"notes": ["Learned potentials relaxed the crystal again, with its symmetry kept, so the structure and all values here come from their relaxations and not from DFT's. They give no moments and no gap. This is PET-MAD's structure.", "Relaxed NbAu₂: space group P6/mmm, 3 atoms in the primitive cell, 17.26 Å³ per atom, 15.62 g/cm³", "{\"group\": \"P6/mmm\", \"cell\": {\"a\": 4.649, \"c\": 2.766}, \"sites\": [[\"Nb\", \"1a\", 0, 0, 0], [\"Au\", \"2d\", \"1/3\", \"2/3\", 0.5]]}", "Neighbours: Nb has 2 Nb at 2.77 Å and 12 Au at 3.02 Å. Au has 5 Au (3 at 2.68 and 2 at 2.77 Å) and 6 Nb at 3.02 Å.", "PET-MAD | r²SCAN | P6/mmm | 17.26 | −0.143 | −11 | −17", "PET-OMATPES | r²SCAN | P6/mmm | 17.32 | −0.167 | −34 | −42", "PET-OMat | PBE | P6/mmm | 17.47 | −0.160 | −31 | −55", "MACE-MPA-0 | PBE | P6/mmm | 17.50 | −0.116 | −5 | −37", "Each potential's energies are on its own scale. It relaxed the elements too, and the listed phases that were likeliest to compete: 6 compounds of other formulas and one other structure of this formula. In PET-MAD the energy above these competing phases is −11 meV per atom, which is the height above the mixture.", "In PET-MAD, the lowest mixture is 56% Nb₂Au₃ (from Alexandria, space group I4/mmm) and 44% NbAu₃ (from Alexandria, space group P4/mmm), by atoms. In PET-OMATPES and PET-OMat, it is 76% NbAu₃ (from Alexandria, space group P4/mmm) and 24% Nb₃Au₂ (from the Materials Project, space group I4/mmm), by atoms. In MACE-MPA-0, it is 67% NbAu₃ (from Alexandria, space group P4/mmm) and 33% NbAu (from Alexandria, space group Cmme), by atoms. In each potential, the formula's lowest other listed structure is NbAu₂ (structure by analogy, space group Cmcm).", "Relaxing the crystal took 5 steps in PET-MAD, 4 steps in PET-OMATPES (from PET-MAD's result), 6 steps in PET-OMat and 7 steps in MACE-MPA-0."]}, "run_times": {"this_calculation": ["The learned potentials MACE-MPA-0, PET-MAD, PET-OMat and PET-OMATPES, relaxation in each, 12 runs: from 12 s (3 atoms) to 33 s (5 atoms) on 4 vCPUs (AMD EPYC), summing to 5.5 min."]}}